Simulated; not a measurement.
{"formula": "CaGeP", "space_group": "P4/nmm", "property": "relaxed structure and formation energy", "method": {"name": "r²SCAN", "program": "dft", "known_error": "On compounds other than oxides and halides in our tests, it missed measured formation enthalpies by 0.06 eV per atom and volumes by 1.6% on average. Its competing phases and elements may have used any of our builds. Put on one zero, their energies agreed within 0.13 meV per atom in nine of ten, but about one magnetic run in fifty ended in another state."}, "notes": ["A learned potential took the relaxation's first steps, and DFT finished it. No distortion of lower symmetry was looked for, except any that an order of spins or orbitals brings, so the crystal may be unstable against one.", "The hull is built from a list of measured and predicted phases of these elements, in the same method. Most of those were relaxed by a learned potential and then loosely by DFT, which in a few left the potential's cell as it was.", "The states at the Fermi level are averaged over about 0.1 eV.", "The formation energy is relative to fcc Ca, diamond Ge and black P (measured enthalpies usually start from red P or else from white P, which lies higher).", "Our list of phases has no other structure of this formula, so none was compared."], "structure": {"origin_choice": 2, "cell": {"a": 4.071, "c": 8.26}, "sites": [["Ca", "2c", 0.25, 0.25, 0.1756], ["Ge", "2c", 0.25, 0.25, 0.5481], ["P", "2c", 0.25, 0.25, 0.8209]], "relaxed_in": "r²SCAN", "before_relaxation": {"source": "a calculated one from the Alexandria database", "space_group": "P4/nmm", "origin_choice": 2, "cell": {"a": 4.08, "c": 8.32}, "sites": [["Ca", "2c", 0.25, 0.25, 0.1744], ["Ge", "2c", 0.25, 0.25, 0.5481], ["P", "2c", 0.25, 0.25, 0.8218]]}}, "values": {"formation_energy_eV_per_atom": -0.786, "energy_above_hull_meV_per_atom": 73, "cohesive_energy_eV_per_atom": 3.9, "band_gap_eV": 0.0, "states_at_fermi_level_per_eV_per_atom": 0.25, "unenhanced_sommerfeld_coefficient_mJ_per_K2_per_mol_of_atoms": 0.59, "density_g_per_cm3": 3.49, "volume_Å3_per_atom": 22.82, "magnetic_order": "none", "dimensions_of_bonding": 3, "is_polar": false, "nearest_neighbours_Å": {"Ge–P": 2.25, "Ca–P": 2.88}, "neighbours": {"Ca": "5 P (4 at 2.88 and 1 at 2.93 Å) [CaP₅ square pyramid]", "Ge": "1 P at 2.25 Å", "P": "1 Ge at 2.25 Å and 5 Ca (4 at 2.88 and 1 at 2.93 Å) [PGeCa₅ octahedron]"}, "shortest_distances_of_other_pairs_Å": {"Ge–Ge": 2.99, "Ca–Ge": 3.08}, "lowest_mixture_of_other_formulas": [{"formula": "Ca4GeP4", "space_group": "P-43n", "share_of_atoms": 0.75, "formation_energy_eV_per_atom": -1.145, "structure_is_by_analogy": true}, {"formula": "Ge", "share_of_atoms": 0.25}], "energy_above_that_mixture_meV_per_atom": 73}, "notes_on_the_results": {"notes": ["Through its 5 P, Ca shares edges with 8 Ca, and corners with 4 Ca (Ca–P–Ca 179°). That count leaves out Ge.", "The strongest bonds, judged by their lengths, form a three-dimensional network only if contacts that aren't among the listed neighbours are counted too, of which the shortest is Ca–Ge at 3.08 Å.", "No moments survive from a start with parallel spins."]}, "run_times": {"relaxation_and_ground_state": ["The learned potential PET-MAD, first guess at the structure, which DFT may not use (6 atoms): 12 s on 4 vCPUs (AMD EPYC).", "r²SCAN single point, 4 runs (6 atoms): from 6 s (216 k-points, light settings) to 11 s (64 k-points, spin-polarised) on 4 vCPUs (AMD EPYC), summing to 35 s.", "r²SCAN relaxation (6 atoms, 294 k-points, 5 steps): 13 s on 4 vCPUs (AMD EPYC).", "r²SCAN single point with band energies (6 atoms, 384 k-points, bands at 160 k-points): 14 s on 4 vCPUs (AMD EPYC).", "Together these used 4.9 vCPU-minutes."]}}